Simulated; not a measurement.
{"fragment": "Hf(NH)Cl4", "formula": "HfHNCl4", "face": "HfN(100)", "about": "Part of a network of reactions for the thermal atomic layer deposition of HfN on itself. The slab was cut from the crystal at rev-vdW-DF2's lattice (a = 4.529 Å), and is 6.9 Å thick, with its lowest 50% of atoms held and Hf and N outermost. In rev-vdW-DF2 it had the lowest surface energy of 6 endings with the film's own formula, of 6 low-index faces that aren't polar, each in its smallest cell. In rev-vdW-DF2's tests of this slab with Cl, CO and an adatom, a finer k-mesh than the energies' moved an energy of adsorption by up to 0.02 eV (1.1%), a wider cell (where the site was the same) by 0.01 eV (0.6%), and more held layers by 0.07 eV (3.0%), where the percentages are of those energies' mean size. Its low work function can bring the program's warning of density in the vacuum, but 7.5 Å more vacuum moved the energies of NH₃, NH₂ and Br by at most 0.001 eV (0.1% of their binding). Vibrations are taken on a rigid slab, so by the reduced mass the stretch of a bond to one of its N, other than H's, can be a quarter or more too low.", "method": "Plane-wave PAW DFT. rev-vdW-DF2 made the structures and vibrations, from starts that learned potentials proposed, and r²SCAN+rVV10, optB88-vdW and RPBE are single points on those structures. optB88-vdW is close kin to rev-vdW-DF2, so their agreement shows little, and RPBE has no dispersion, so it binds large fragments too weakly. A star marks what is adsorbed. Each fragment is alone in its cell on a clean face, where a film that grows is crowded and rough. Energies are electronic, with no zero-point energy unless they say so. The slab is Hf40N40, with its lowest 40 atoms held, in a cell of 1.03 nm² by 25 Å, with a dipole correction. Its k-mesh is 2×2 shifted for structures and 3×3 for energies, which are extrapolated from a Gaussian smearing of 0.2 eV. Each energy had a search for lower electronic states. rev-vdW-DF2's also tested for a magnet, and the other methods have spin only where it found one. Free molecules and solids were relaxed in rev-vdW-DF2 too, in cells and meshes of their own, and each method has one cutoff for them and the slab. Atoms count as bonded within 1.22 times the sum of their covalent radii plus 0.1 Å, and hollows of different stacking aren't told apart. Wavenumbers are with the slab held still, so by the reduced mass the stretch of a bond to one of its atoms is too low, by up to about half where that atom is much the lighter.", "search": "The learned potential PET-MAD relaxed 112 starts, which were made by docking it at random sites. It then tried 96 changes to the lowest. Another learned potential relaxed 144 more starts. DFT relaxed 2 of the proposed structures.", "known_errors": ["Against 9 binding energies of H, O and small molecules on Ru, Rh and Ir, derived from measurements, the mean absolute error was 0.33 eV (29% of the mean size) in rev-vdW-DF2, 0.49 (43%) in r²SCAN+rVV10, 0.33 (29%) in optB88-vdW and 0.29 (25%) in RPBE. In rev-vdW-DF2, all of them were too strong. RPBE's error is mostly that of NH₃ and two alkanes, which it binds too weakly or not at all. In rev-vdW-DF2, 7 differences between them of over 0.2 eV (0.61 on average) were 25% off, and 100% had the right sign. So rev-vdW-DF2 missed our pass mark (0.2 eV and 25%, with differences under 50% off and 85% right in sign). Trends between faces are barely tested. No measured case had a halogen, a precursor or a large ligand, or was on Mo or a compound.", "In all 26 whole reactions that were checked against tabulated enthalpies (of metal halides, carbonyls and RuO₄), all four methods put the way from the gaseous precursor to the film too far uphill, by a mean 1.6 to 1.9 eV a molecule (47% to 57% of the mean size). Their spread doesn't show this error, and how it's shared among the steps is unknown.", "A random 75 early fragments were searched again, about three times as hard and from another seed. In rev-vdW-DF2 that found a state over 0.1 eV lower (3% of a mean formation energy) in 6 of them, by at most 0.8 eV. The larger ones among them had had about 50 to 65 starts on PET-MAD, where later ones have 112."], "first_starts_that_became_something_else_on_PET-MAD": {"Hf(NH)Cl3* + Cl*": 9}, "formation_energy_eV": {"reaction": "Hf(solid) + 4 HCl(g) + NH3(g) → Hf(NH)Cl4* + 3 H2(g)", "rev-vdW-DF2": -11.06, "r²SCAN+rVV10": -12.24, "optB88-vdW": -11.7, "RPBE": -9.2, "range": "3.04 eV, 28% of their mean size (1.18 eV without RPBE)", "signs": "agree"}, "in_rev-vdW-DF2": {"bonded": "Hf to 4 Hf and 1 N; Cl to 1 Hf (×3); N to 1 Hf", "bonds_to_the_slab_Å": {"Hf1–N(s)": [2.33], "Hf1–Hf(s)": [3.21, 3.45, 3.45, 3.55], "Cl3–Hf(s)": [2.57], "Cl4–Hf(s)": [2.57], "Cl5–Hf(s)": [2.54], "N6–Hf(s)": [2.07]}, "own_bonds_Å": {"Hf1–Cl2": 2.37, "Hf1–Cl3": 2.55, "Hf1–Cl4": 2.55, "Hf1–Cl5": 2.7, "Hf1–N6": 2.0, "N6–H7": 1.02}, "bader_charge_e": -1.5, "bader_charges_e": {"Hf1": 2.27, "Cl2": -0.62, "Cl3": -0.69, "Cl4": -0.69, "Cl5": -0.71, "N6": -1.43, "H7": 0.37}, "work_function_eV": {"clean": 2.87, "with_it": 4.72}, "d_band_centre_of_the_bonded_atoms_when_clean_eV": 1.44, "largest_move_of_a_slab_atom_Å": 0.26, "wavenumbers_cm-1": "59 62 75 85 94 97 115 120 181 204 220 228 245 254 255 334 454 534 600 627 3434", "poses_and_their_eV_above_it_on_the_structures_mesh": [["Hf to 4 Hf and 1 N; Cl to 1 Hf (×3); N to 1 Hf", 0.0], ["Cl to 1 Hf (×4)", 1.03]], "structure_Å": "Hf1 0.00 0.00 2.52; Cl2 0.02 0.04 4.89; Cl3 -2.38 0.93 2.52; Cl4 2.17 -1.34 2.52; Cl5 -1.20 -2.42 2.52; N6 0.88 1.76 2.18; H7 1.19 2.41 2.91; Hf(s) -2.16 0.86 -0.03; Hf(s) -1.12 -2.23 -0.01; Hf(s) 0.95 1.90 0.12; Hf(s) 1.98 -1.21 -0.03; N(s) -0.09 -0.17 0.19"}, "run_times": ["a search for a fragment's poses with the learned potential PET-MAD (87 atoms): 410 s on 16 vCPUs (AMD EPYC).", "relaxations with a learned potential, and not DFT (87 atoms): 8 s on one shared H100.", "rev-vdW-DF2 relaxation of a slab, 3 runs (80 to 87 atoms): 41 to 464 s each on 16 vCPUs (AMD EPYC, Intel Xeon).", "rev-vdW-DF2 single point on a slab, with a search for lower electronic states, 3 runs (80 to 87 atoms): 50 to 641 s each on 16 vCPUs (AMD EPYC, Intel Xeon).", "r²SCAN+rVV10 single point on a slab, with a search for lower electronic states, 2 runs (80 to 87 atoms): 185 to 545 s each on 16 vCPUs (AMD EPYC).", "optB88-vdW single point on a slab, with a search for lower electronic states, 2 runs (80 to 87 atoms): 68 to 119 s each on 16 vCPUs (AMD EPYC).", "RPBE single point on a slab, with a search for lower electronic states, 2 runs (80 to 87 atoms): 60 to 118 s each on 16 vCPUs (AMD EPYC, Intel Xeon).", "rev-vdW-DF2 force constants of an adsorbate by finite differences in the DFT code, 2 runs (87 atoms): 490 to 676 s each on 16 vCPUs (AMD EPYC, Intel Xeon)."]}